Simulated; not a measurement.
{"formula": "SrNiS2", "space_group": "P4/nmm", "property": "orbital make-up of the electronic states", "method": {"name": "r²SCAN, with Löwdin's projections of the states", "program": "our DFT code", "known_error": "In our tests on 61 crystals, our DFT code and VASP agreed within 0.05 eV on a centre and 1 point on a share nine times in ten, but another choice of orbitals often changes a share by 10 to 60% of itself, and typically moves a centre by 0.1 eV, or by 0.3 for an early metal's d and 0.7 for a metal's p."}, "notes": ["Our DFT code projects the states on free atoms' orbitals, made orthogonal by Löwdin's method, and our own script averages over energy, so counts and shares are approximate.", "A shell's centre is the mean energy of the middle 80% of its filled states, over all its element's atoms, and its marks are the means around their 10% and 90% points. Its count includes its share of the bonds, so a formally empty shell has one too.", "Energies are from the Fermi level, and states are counted down to −12 eV, or −17 for S 3p. A shell may have gaps between its marks, so its centre is a mean and needn't be a level. Weight in a distant band can pull a mark far out, and the centre too.", "Densities of states are of both spins, and are converged to about 5%, except beside narrow peaks and in dips. Those at the Fermi level are averaged over about 0.1 eV, so beside a steep edge they take in its tail.", "The rest of the states lies in shells that aren't named, such as most elements' outer s, or in no orbital, as between the atoms. Most metals' empty p shells aren't projected on, so their neighbours' counts and shares take in part of that weight.", "The empty d shell of Sr is projected on for the shares, and not for the counts.", "The d shell of Sr is wide enough to take in part of the neighbours' states, so its weight at the Fermi level can be too high.", "The remaining notes are on the crystal's structure and ground state.", "Without a U, r²SCAN can turn an insulating sulfide or selenide with moments into a metal, as r²SCAN did GaV₄S₈ in our tests, though most such metals had no gap in HSE06 either.", "r²SCAN can give a metal moments that are too large, or that the real one lacks, and can choose the wrong order."], "structure": {"origin_choice": 2, "cell": {"a": 4.312, "c": 8.729}, "sites": [["Sr", "2c", 0.25, 0.25, 0.3104], ["Ni", "2c", 0.25, 0.25, 0.9139], ["S", "2a", 0.75, 0.25, 0], ["S", "2c", 0.25, 0.25, 0.6512]], "relaxed_in": "r²SCAN", "starting_structure": "a calculated one from the Open Quantum Materials Database"}, "values": {"filled_shells": {"Ni 3d": {"electrons_per_atom": 8.6, "centre_eV": -2.39, "lower_mark_eV": -4.6, "upper_mark_eV": -0.8}, "S 3p": {"electrons_per_atom": 5.0, "centre_eV": -3.44, "lower_mark_eV": -6.2, "upper_mark_eV": -1.1}}, "states_at_the_fermi_level_per_eV_per_atom": 0.1, "mean_states_per_eV_per_atom_in_ranges_from_the_fermi_level": {"−1.5 to 0 eV": 0.67, "−0.3 to 0 eV": 0.18, "0 to 0.3 eV": 0.37, "0 to 1.5 eV": 0.28}, "shares_at_the_fermi_level_percent": {"Ni 3d": 52, "S 3p": 41, "Sr 4d": 3, "the rest": 5}, "states_at_the_fermi_level_per_eV_per_atom_of_its_element": {"Sr 4d": 0.013, "Ni 3d": 0.21, "S 3p": 0.081}}, "ground_state": {"method": "r²SCAN", "program": "our DFT code", "energy_above_hull_meV_per_atom": 92, "magnetic_order": "antiferromagnetic"}, "notes_on_the_results": {"notes": ["Within 1.5 eV of the Fermi level the density of states, per eV and atom and averaged over about 0.1 eV, is highest (1.25) at −1.40 eV. It stays above half of that from −2.38 to −0.48 eV, which reaches beyond those 1.5 eV. Within 1.5 eV of the Fermi level it is lowest (0.086) at −0.05 eV."]}, "run_times": {"this_property": ["Our DFT code, r²SCAN single point with density of states, 2 runs (16 atoms, 144 k-points, 968-point k-mesh for the density of states, spin-polarised): 2.6 to 4.0 min each on 16 vCPUs (Intel Xeon).", "Of these, the runs added for the analysis of the shells (methods run: r²SCAN) used 64 vCPU-minutes.", "Of these, the runs added for the analysis of the Fermi level (methods run: r²SCAN) used 42 vCPU-minutes.", "A calculation may also rest on runs that weren't added for it."]}}